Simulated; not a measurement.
{"material": "amorphous SiO₂/largely crystalline HfO₂ with an oxide layer of 50% La and 50% Mg", "family": "dipole layers between amorphous silica and largely crystalline hafnia", "design": {"dopant": "La", "codopant": "Mg", "share": 50}, "added_cations_1e14_per_cm2": {"La": 3.63, "Mg": 3.63}, "method": "Learned potentials made this structure. NEP89 quenched the two films, and PET-MAD relaxed them, and then, with every mass set to 25 u, melted the middle of the stack at 5000 K, held it at 3200 K for 4.5 ps, cooled it to 1400 K in 9 ps and then to 100 K, and relaxed it. r²SCAN at 500 eV (PAW, Γ point, dipole correction) then relaxed it for up to 12 steps, towards 0.12 eV/Å. Atoms tagged 0 stayed where the potentials put them, and those tagged 2 moved as one body. The undoped stacks' and crystalline oxides' values were calculated beforehand in the DFT code, with the same PAW files. A threshold shift is the vacuum step of a blank, which is the same stack with a layer of HfO₂, less this stack's.", "check_against_measurements": "This method missed its check: for six elements, differences between mean shifts were 0.32 V off, where 0.25 was allowed and predicting no change gives 0.44. That supports a large change's direction, and not its size. The other quantities are unchecked.", "limits": "There is no silicon channel, gate metal or fixed charge, and the layer was put at the interface by hand. The potentials have no explicit long-range electrostatics. PET-MAD's energies favour large dipoles more than r²SCAN's do, so it probably exaggerates differences between layers. The slab's free faces can set its gap. The melt's height is fixed by an assumed volume for each oxide, which the added thickness mostly repeats.", "note": "This is one small glass. Its step scatters from glass to glass by 0.6 to 1.2 V, depending on the layer, so only the mean of many is a prediction. A state's shares are as the DFT code divides it among the atoms, and another division would give other shares.", "zero_of_the_shifts": "The blank only adds HfO₂ to HfO₂, which should shift nothing, yet its vacuum step lies 0.26 ± 0.05 V from that of the stack with no layer, for an unknown cause. So the zero of these shifts is unsure by about that much, and those from the blank were mostly more negative than the measured ones.", "threshold_shift_of_all_cells_V": {"mean": -0.512, "standard_error": 0.077, "cells": 128, "mean_from_the_stack_with_no_layer": -0.247}, "r2SCAN": {"vacuum_step_hafnia_less_silica_eV": 0.163, "slab_gap_eV": 4.0, "highest_filled_state_shares": {"Si": 0.0, "O": 0.95, "Hf": 0.05, "Mg": 0.0, "La": 0.0}, "lowest_empty_state_shares": {"Si": 0.27, "O": 0.64, "Hf": 0.0, "Mg": 0.03, "La": 0.05}, "threshold_shift_V": -1.411, "largest_force_left_eV_per_angstrom": 0.084, "dopants": {"La": {"effective_coordination_number": 5.21, "oxygen_bond_angstrom": 2.435, "share_of_its_oxygens_on_Si": 0.67, "share_of_its_oxygens_on_Hf": 0.38}, "Mg": {"effective_coordination_number": 3.93, "oxygen_bond_angstrom": 2.012, "share_of_its_oxygens_on_Si": 0.65, "share_of_its_oxygens_on_Hf": 0.47}}, "Si_O_Si_bridges": 39, "oxygens_on_one_Si": 18, "O_O_bonds": 0}, "structure_from_the_learned_potentials": {"cell_angstrom": [10.5, 10.5, 29.0], "elements": "Si O O O O O O Si O Si O O Si O Si Si O O O O O O O Si O Si Si Si O Si O O Si O Si O O O Si Si O O O O O O Si Si O O O O O O Si Si O O O O O Si Si O O O O Si O Si O Si Hf O O Hf O O Hf Hf Hf O O Hf O O Hf O O O O O O Hf Hf O O Hf O O O O O O O O Hf O O Hf O O Hf Hf O O Hf O O O O O O Hf O Hf O O O Hf O O O Hf Hf Hf Hf O O O O O Hf Hf O O O Mg La La O O O O Mg La Mg Mg O La O O", "tags": "111010101010111010011001010101100011111010010110000111001101001101000001211112221112221121212212111211121112221221221211222121111212212121212222111111111111111111", "positions_angstrom": [[7.111, 1.044, 13.641], [1.661, 10.396, 11.593], [4.366, 1.433, 12.059], [4.388, 4.452, 6.247], [2.343, 5.901, 18.123], [7.135, 4.186, 6.18], [10.169, 5.941, 13.453], [8.097, 5.47, 6.556], [6.915, 10.051, 12.954], [2.338, 1.19, 5.992], [10.128, 8.358, 14.437], [5.652, 2.505, 7.624], [5.773, 6.319, 9.246], [7.26, 6.782, 9.796], [1.313, 2.607, 16.171], [0.326, 8.301, 8.616], [8.563, 7.264, 11.894], [5.387, 7.601, 8.225], [7.51, 8.94, 7.158], [6.187, 1.266, 9.978], [5.734, 3.485, 11.065], [2.685, 3.723, 7.959], [7.8, 0.941, 7.749], [0.6, 7.307, 13.687], [9.202, 10.196, 5.603], [7.305, 3.411, 11.485], [0.176, 9.542, 5.934], [4.873, 2.093, 10.712], [9.549, 5.746, 5.855], [0.657, 1.122, 11.123], [1.452, 1.493, 15.001], [5.148, 8.707, 5.963], [6.307, 1.23, 8.396], [0.181, 9.492, 7.548], [1.965, 8.814, 11.218], [2.576, 3.578, 16.266], [9.492, 8.124, 9.546], [4.902, 6.35, 10.563], [9.238, 4.328, 9.195], [5.132, 10.328, 6.219], [5.926, 1.524, 14.629], [1.743, 5.409, 6.019], [5.978, 4.854, 8.461], [9.675, 5.515, 10.251], [0.517, 6.892, 7.826], [1.259, 2.093, 9.961], [8.581, 5.986, 13.024], [0.481, 6.482, 6.252], [0.49, 7.967, 5.466], [2.345, 2.781, 5.534], [3.814, 0.568, 5.674], [9.837, 0.408, 10.463], [1.536, 8.572, 9.655], [7.487, 2.134, 12.447], [2.765, 4.144, 6.389], [6.256, 7.944, 6.894], [8.24, 3.279, 10.094], [4.684, 6.35, 14.364], [8.501, 5.274, 8.131], [0.178, 1.801, 12.47], [6.557, 0.323, 5.556], [7.849, 10.387, 6.487], [3.571, 7.446, 14.866], [3.458, 8.506, 11.592], [1.267, 0.123, 5.362], [10.106, 3.261, 8.424], [5.297, 0.058, 7.845], [2.272, 2.344, 8.705], [1.971, 1.234, 7.575], [5.749, 4.013, 7.07], [7.004, 6.656, 6.276], [8.773, 6.881, 10.284], [9.969, 2.299, 23.203], [7.933, 4.705, 12.246], [7.227, 3.965, 20.013], [0.58, 5.845, 19.281], [6.88, 0.563, 19.989], [3.571, 4.048, 23.63], [2.129, 7.546, 22.108], [4.72, 5.796, 23.196], [3.361, 4.121, 18.052], [6.859, 9.649, 17.795], [5.015, 4.464, 16.725], [9.967, 5.798, 23.211], [5.969, 5.797, 21.611], [6.011, 0.546, 23.577], [0.364, 2.347, 19.502], [1.926, 3.891, 19.765], [8.82, 7.549, 23.638], [6.53, 7.629, 16.234], [8.823, 0.555, 23.638], [1.817, 0.596, 19.921], [8.82, 4.047, 23.633], [4.718, 9.293, 23.201], [0.37, 9.388, 19.462], [0.719, 9.291, 21.626], [6.757, 2.079, 17.845], [8.994, 4.17, 17.269], [9.34, 2.277, 17.991], [0.762, 4.05, 23.576], [7.278, 7.571, 20.004], [4.843, 4.41, 19.423], [10.178, 5.772, 17.317], [3.247, 9.295, 21.814], [9.696, 0.609, 19.904], [1.917, 7.62, 20.021], [3.122, 7.769, 18.409], [8.498, 2.299, 21.814], [0.763, 0.548, 23.576], [7.384, 7.548, 22.104], [9.911, 4.207, 19.342], [3.571, 7.546, 23.628], [9.97, 9.297, 23.213], [6.374, 5.773, 19.454], [8.497, 9.3, 21.827], [3.243, 5.796, 21.812], [8.261, 0.653, 18.395], [0.726, 2.297, 21.62], [1.37, 1.89, 17.681], [4.176, 9.624, 18.924], [0.717, 5.801, 21.624], [3.25, 2.295, 21.819], [6.012, 4.053, 23.576], [5.815, 2.544, 19.532], [3.572, 0.544, 23.632], [6.007, 9.091, 19.513], [0.871, 7.995, 12.183], [4.963, 7.239, 19.055], [1.762, 9.279, 17.942], [7.385, 0.549, 22.11], [9.991, 7.563, 19.241], [8.496, 5.799, 21.823], [6.011, 7.543, 23.572], [6.272, 5.757, 15.746], [7.382, 4.049, 22.104], [2.962, 0.504, 18.043], [4.718, 2.296, 23.208], [7.574, 4.093, 15.757], [5.972, 2.303, 21.626], [7.539, 6.413, 14.141], [0.761, 7.548, 23.586], [5.972, 9.292, 21.619], [2.133, 4.046, 22.103], [2.134, 0.545, 22.105], [3.717, 2.144, 9.561], [2.049, 7.058, 14.379], [9.58, 9.748, 17.798], [10.12, 2.101, 14.258], [5.41, 7.716, 12.322], [3.563, 0.672, 14.045], [10.378, 3.321, 15.83], [4.026, 2.159, 18.61], [4.154, 8.849, 14.234], [3.994, 0.246, 16.358], [9.272, 1.656, 9.117], [9.252, 9.733, 12.701], [5.315, 9.194, 16.355], [6.099, 2.786, 16.163], [3.71, 7.722, 16.454], [8.827, 7.766, 17.003], [7.47, 5.671, 17.759], [8.594, 0.871, 14.348]]}, "structure_after_r2SCAN": {"cell_angstrom": [10.5, 10.5, 29.0], "elements": "Si O O O O O O Si O Si O O Si O Si Si O O O O O O O Si O Si Si Si O Si O O Si O Si O O O Si Si O O O O O O Si Si O O O O O O Si Si O O O O O Si Si O O O O Si O Si O Si Hf O O Hf O O Hf Hf Hf O O Hf O O Hf O O O O O O Hf Hf O O Hf O O O O O O O O Hf O O Hf O O Hf Hf O O Hf O O O O O O Hf O Hf O O O Hf O O O Hf Hf Hf Hf O O O O O Hf Hf O O O Mg La La O O O O Mg La Mg Mg O La O O", "tags": "111010101010111010011001010101100011111010010110000111001101001101000001211112221112221121212212111211121112221221221211222121111212212121212222111111111111111111", "positions_angstrom": [[7.049, 0.963, 13.517], [1.644, 10.388, 11.566], [4.348, 1.464, 12.001], [4.388, 4.452, 6.247], [2.241, 6.019, 17.902], [7.135, 4.186, 6.18], [10.143, 5.912, 13.378], [8.097, 5.47, 6.556], [6.876, 9.993, 12.78], [2.338, 1.19, 5.992], [10.07, 8.352, 14.292], [5.652, 2.505, 7.624], [5.775, 6.318, 9.243], [7.278, 6.782, 9.729], [1.205, 2.763, 15.937], [0.326, 8.301, 8.616], [8.576, 7.226, 11.816], [5.387, 7.601, 8.225], [7.51, 8.94, 7.158], [6.175, 1.24, 9.97], [5.761, 3.484, 10.991], [2.685, 3.723, 7.959], [7.8, 0.941, 7.749], [0.557, 7.285, 13.584], [9.202, 10.196, 5.603], [7.33, 3.361, 11.409], [0.176, 9.542, 5.934], [4.876, 2.107, 10.669], [9.549, 5.746, 5.855], [0.626, 1.077, 11.042], [1.334, 1.588, 14.825], [5.148, 8.707, 5.963], [6.307, 1.23, 8.396], [0.181, 9.492, 7.548], [1.982, 8.81, 11.162], [2.445, 3.76, 15.972], [9.49, 8.112, 9.52], [4.934, 6.328, 10.568], [9.267, 4.302, 9.152], [5.132, 10.328, 6.219], [5.866, 1.442, 14.491], [1.743, 5.409, 6.019], [5.978, 4.854, 8.461], [9.707, 5.488, 10.202], [0.517, 6.892, 7.826], [1.256, 2.116, 9.956], [8.564, 5.951, 12.933], [0.481, 6.482, 6.252], [0.49, 7.967, 5.466], [2.345, 2.781, 5.534], [3.814, 0.568, 5.674], [9.891, 0.329, 10.281], [1.556, 8.591, 9.602], [7.475, 2.073, 12.354], [2.765, 4.144, 6.389], [6.256, 7.944, 6.894], [8.269, 3.229, 10.015], [4.603, 6.395, 14.194], [8.501, 5.274, 8.131], [0.007, 1.702, 12.355], [6.557, 0.323, 5.556], [7.849, 10.387, 6.487], [3.505, 7.486, 14.716], [3.49, 8.547, 11.456], [1.267, 0.123, 5.362], [10.142, 3.27, 8.338], [5.297, 0.058, 7.845], [2.272, 2.344, 8.705], [1.971, 1.234, 7.575], [5.749, 4.013, 7.07], [7.004, 6.656, 6.276], [8.786, 6.844, 10.223], [9.832, 2.439, 22.949], [7.997, 4.631, 12.165], [7.106, 4.11, 19.755], [0.468, 5.962, 19.028], [6.762, 0.7, 19.739], [3.434, 4.188, 23.375], [1.992, 7.686, 21.854], [4.583, 5.936, 22.941], [3.23, 4.221, 17.8], [6.736, 9.774, 17.549], [4.898, 4.513, 16.472], [9.83, 5.938, 22.957], [5.832, 5.937, 21.356], [5.874, 0.686, 23.323], [0.245, 2.473, 19.268], [1.794, 4.025, 19.532], [8.683, 7.689, 23.384], [6.461, 7.746, 15.931], [8.686, 0.695, 23.383], [1.686, 0.726, 19.669], [8.684, 4.187, 23.379], [4.581, 9.434, 22.947], [0.25, 9.504, 19.212], [0.582, 9.432, 21.372], [6.668, 2.216, 17.613], [8.867, 4.262, 17.054], [9.25, 2.374, 17.747], [0.625, 4.19, 23.322], [7.16, 7.713, 19.748], [4.728, 4.56, 19.131], [10.046, 5.871, 17.074], [3.11, 9.435, 21.56], [9.571, 0.725, 19.668], [1.774, 7.751, 19.773], [3.013, 7.895, 18.198], [8.361, 2.44, 21.56], [0.626, 0.688, 23.322], [7.247, 7.688, 21.85], [9.784, 4.327, 19.1], [3.434, 7.686, 23.374], [9.833, 9.438, 22.959], [6.252, 5.918, 19.222], [8.36, 9.44, 21.572], [3.106, 5.937, 21.558], [8.157, 0.768, 18.158], [0.589, 2.437, 21.366], [1.299, 2.08, 17.457], [4.039, 9.759, 18.742], [0.58, 5.941, 21.37], [3.113, 2.435, 21.565], [5.875, 4.193, 23.322], [5.706, 2.687, 19.28], [3.435, 0.684, 23.378], [5.883, 9.235, 19.273], [0.881, 7.968, 12.089], [4.866, 7.386, 18.799], [1.656, 9.401, 17.695], [7.248, 0.69, 21.855], [9.872, 7.68, 18.994], [8.359, 5.94, 21.569], [5.874, 7.683, 23.318], [6.187, 5.816, 15.575], [7.245, 4.19, 21.85], [2.841, 0.622, 17.84], [4.581, 2.437, 22.954], [7.466, 4.141, 15.516], [5.835, 2.443, 21.371], [7.447, 6.411, 13.95], [0.624, 7.689, 23.332], [5.835, 9.433, 21.365], [1.996, 4.186, 21.849], [1.998, 0.686, 21.851], [3.72, 2.137, 9.523], [1.983, 7.057, 14.3], [9.478, 9.877, 17.546], [9.963, 2.102, 14.134], [5.44, 7.781, 12.294], [3.402, 0.704, 13.923], [10.245, 3.422, 15.604], [3.916, 2.279, 18.384], [4.059, 8.892, 14.068], [3.882, 0.326, 16.164], [9.341, 1.634, 8.998], [9.229, 9.712, 12.562], [5.258, 9.299, 16.124], [5.991, 2.838, 15.918], [3.664, 7.797, 16.284], [8.713, 7.882, 16.775], [7.326, 5.776, 17.491], [8.513, 0.777, 14.252]]}, "run_times": ["melt and quench of 2 cells with the learned potential PET-MAD, 64 runs (162 atoms): 2,331 to 4,431 s each on 4 vCPUs (AMD EPYC, Intel Xeon).", "r²SCAN relaxation, 128 runs (162 atoms): 132 to 919 s each on 16 vCPUs (AMD EPYC, Intel Xeon).", "HSE06 single point, 4 runs (162 atoms): 407 to 680 s each on 16 vCPUs (AMD EPYC, Intel Xeon)."]}